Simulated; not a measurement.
{"formula": "Ca2CdSnCl8", "space_group": "P2/m", "property": "orbital make-up of the electronic states", "method": {"name": "r²SCAN+rVV10, with Löwdin's projections of the states", "program": "our DFT code", "known_error": "In our tests on 61 crystals, our DFT code and VASP agreed within 0.05 eV on a centre and 1 point on a share nine times in ten, but another choice of orbitals often changes a share by 10 to 60% of itself, and typically moves a centre by 0.1 eV, or by 0.3 for an early metal's d and 0.7 for a metal's p."}, "notes": ["Our DFT code projects the states on free atoms' orbitals, made orthogonal by Löwdin's method, and our own script averages over energy, so counts and shares are approximate.", "A shell's centre is the mean energy of the middle 80% of its filled states, over all its element's atoms, and its marks are the means around their 10% and 90% points. Its count includes its share of the bonds, so a formally empty shell has one too.", "In our tests against measurement (in arXiv:1505.05245 and arXiv:2007.11150), r²SCAN put the d states of Zn and Cd 1.6 to 3.2 eV too high.", "Energies are from the valence-band top, and states are counted down to −17 eV. A shell may have gaps between its marks, so its centre is a mean and needn't be a level. Weight in a distant band can pull a mark far out, and the centre too.", "The shares of the highest filled and the lowest empty state are means over any states that are degenerate with them. Those within 0.3 eV can differ, since a flatter band nearby can outweigh that state.", "The empty d shell of Ca is projected on for the shares, and not for the counts.", "The d shell of Ca is wide enough to take in part of the neighbours' states, so its weight in the filled states can be too high.", "These states are calculated without spin–orbit coupling, which would split Sn 5p.", "The remaining notes are on the crystal's structure and ground state.", "The gap of a halide in r²SCAN+rVV10 is typically 25 to 35% too narrow, by our tests."], "caution": "Some of these results are doubtful; see the notes after them.", "structure": {"cell": {"a": 6.145, "b": 8.269, "c": 6.436, "beta": 89.96}, "sites": [["Ca", "2i", 0, 0.2433, 0], ["Cd", "1g", 0.5, 0, 0.5], ["Sn", "1h", 0.5, 0.5, 0.5], ["Cl", "2m", 0.2463, 0, 0.1635], ["Cl", "2n", 0.2356, 0.5, 0.1443], ["Cl", "4o", 0.2597, 0.233, 0.6549]], "relaxed_in": "r²SCAN+rVV10", "starting_structure": "a calculated one from the Alexandria database"}, "values": {"filled_shells": {"Cd 4d": {"electrons_per_atom": 10.0, "centre_eV": -7.73, "lower_mark_eV": -7.9, "upper_mark_eV": -7.3}, "Sn 5s": {"electrons_per_atom": 2.0, "centre_eV": -4.41, "lower_mark_eV": -7.3, "upper_mark_eV": -0.2}, "Sn 5p": {"electrons_per_atom": 1.3, "centre_eV": null, "lower_mark_eV": null, "upper_mark_eV": -2.7}, "Cl 3p": {"electrons_per_atom": 5.7, "centre_eV": -2.6, "lower_mark_eV": -4.0, "upper_mark_eV": -1.6}}, "shares_within_0.3_eV_of_the_valence_band_top_percent": {"Cl 3p": 62, "Sn 5s": 33, "Ca 3d": 2, "the rest": 2}, "shares_within_0.3_eV_of_the_conduction_band_bottom_percent": {"Sn 5p": 27, "Cl 3p": 14, "Ca 3d": 11, "the rest": 48}, "shares_of_the_highest_filled_state_percent": {"Cl 3p": 65, "Sn 5s": 33, "Ca 3d": 1, "the rest": 2}, "shares_of_the_lowest_empty_state_percent": {"Sn 5p": 27, "Cl 3p": 13, "Ca 3d": 9, "Sn 5s": 1, "the rest": 50}}, "ground_state": {"method": "r²SCAN+rVV10", "program": "our DFT code", "energy_above_hull_meV_per_atom": 35, "magnetic_order": "none"}, "notes_on_the_results": {"notes": ["Part of Sn 5p lies far down, among the s bands, which pull its lower mark down to −14.9 eV, and can pull its centre too, which comes out at −5.32 eV, so neither is given as a value.", "The rest of the states lies in shells that aren't named, such as most elements' outer s, or in no orbital, as between the atoms. At the conduction-band bottom it is so large that the named shells are a poor description. Most metals' empty p shells aren't projected on, so their neighbours' counts and shares take in part of that weight."]}, "run_times": {"this_property": ["Our DFT code, r²SCAN+rVV10 single point with density of states, 2 runs (12 atoms, 48 k-points, 567-point k-mesh for the density of states): 31 to 39 s each on 16 vCPUs (Intel Xeon).", "Of these, the runs added for the analysis of the shells (methods run: r²SCAN+rVV10) used 10 vCPU-minutes.", "Of these, the runs added for the analysis of the band edges (methods run: r²SCAN+rVV10) used 8.3 vCPU-minutes.", "A calculation may also rest on runs that weren't added for it."]}}